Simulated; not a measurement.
{"formula": "Zr5Ge3", "space_group": "P6_3/mcm", "property": "relaxed structure and ground state", "method": {"name": "B3LYP", "program": "dft", "in_general": "The crystal is relaxed with density functional theory in a plane-wave PAW code, using B3LYP, a hybrid functional that was fitted to molecules, with a fifth of exact exchange, with spin. DFT starts from a learned potential's guess (PET-MAD or PET-OMat) where that lies near the starting structure, and from the starting structure too where the guess goes far. A few collinear magnetic orders are tried wherever a moment survives, and the relaxation keeps the starting symmetry unless such an order lowers it. All this is at 0 K, for perfectly ordered crystals, without zero-point energy, spin–orbit coupling, a Hubbard U or long-range dispersion forces. Here r²SCAN relaxes each crystal first and searches its magnetic orders. B3LYP then relaxes it again on a coarser k-mesh, and its energy is corrected to the usual mesh by the change that r²SCAN shows between the two. In HSE06, where we tested it, that leaves an error of about 2 meV per atom in an insulator, and up to 20 in a metal. Where both functionals give a crystal no moments and a gap of over 0.15 eV, and r²SCAN shows that the coarser mesh displaces its structure, that is corrected in the same way."}, "notes": ["B3LYP began from r²SCAN's result, and ran on a coarser k-mesh. Its energy is corrected to the usual mesh by the change that r²SCAN shows between the two, which in a metal leaves it uncertain by 5 to 20 meV per atom."], "values": {"volume_Å3_per_atom": 20.28, "density_g_per_cm3": 6.9, "formation_energy_eV_per_atom": -0.771, "band_gap_eV": 0.0, "magnetic_order": "none"}, "structure": {"cell": {"a": 8.146, "c": 5.646}, "sites": [["Zr", "4d", "1/3", "2/3", 0], ["Zr", "6g", 0.2553, 0, 0.25], ["Ge", "6g", 0.6144, 0, 0.25]], "relaxed_in": "B3LYP", "starting_structure": "a calculated one from the Materials Project", "before_relaxation": {"space_group": "P6_3/mcm", "cell": {"a": 8.077, "c": 5.62}, "sites": [["Zr", "4d", "1/3", "2/3", 0], ["Zr", "6g", 0.2541, 0, 0.25], ["Ge", "6g", 0.6119, 0, 0.25]]}}, "notes_on_the_results": {"notes": ["Relaxed Zr₅Ge₃: space group P6_3/mcm, 16 atoms in the primitive cell, 20.28 Å³ per atom, 6.90 g/cm³", "Neighbours: Zr1 has 8 Zr (2 at 2.82 and 6 at 3.39 Å) and 6 Ge at 2.90 Å. Zr2 has 5 Ge (2 at 2.77, 1 at 2.93 and 2 at 3.02 Å) and 10 Zr (4 at 3.39, 4 at 3.51 and 2 at 3.60 Å). Ge has 9 Zr at 2.77 to 3.02 Å. The shortest Ge–Ge distance is 3.38 Å.", "Formation energy: −0.771 eV per atom, from hcp Zr (space group P6_3/mmc) and Ge (space group Fd-3m).", "Magnetism: no moments. No lower state with moments came from a search in r²SCAN.", "r²SCAN had relaxed the crystal to 19.86 Å³ per atom.", "Band gap (B3LYP): none, so it is a metal."]}, "run_times": {"this_calculation": ["r²SCAN single point, 7 runs (16 atoms): from 6 s (45 k-points) to 68 s (324 k-points) on 4 vCPUs, summing to 2.8 min.", "r²SCAN relaxation, 2 runs (16 atoms): 28 s (175 k-points, 5 steps) and 57 s (324 k-points, 3 steps) on 4 vCPUs (Intel Xeon).", "B3LYP relaxation (16 atoms, 45 k-points, 5 steps): 4.8 min on 16 vCPUs (AMD EPYC).", "Together these used 94 vCPU-minutes."]}}